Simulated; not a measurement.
{"material": "AlN with Si on 18.8% of the cation sites and compensating vacancies on 6.25% of the cation sites, stress-free", "series": ["AlN with 9 X on cation sites and 3 cation vacancies, in a cell of 48 formula units, stress-free: the element X changes", "AlN with 3n Si on cation sites and n cation vacancies, in a cell of 48 formula units, stress-free: the number n changes", "Wurtzites with 9 Si on cation sites and 3 cation vacancies, in a cell of 48 formula units, stress-free: the host changes"], "method": "Plane-wave PAW DFT in our DFT code, with static nuclei, in a neutral periodic cell of 48 formula units, Al36Si9N48. Structures were searched with the learned potential PET-MAD, which also proposed the steps, and relaxed on r²SCAN+rVV10's forces at the k-point (¼, ¼, ¼). Values in r²SCAN, PBEsol and LDA are each relaxed again in that functional, on its own lattice, and HSE06's are single points on the r²SCAN+rVV10 structures. Energies, gaps and charges are taken on four k-points that include Γ, after a search for lower electronic states, which also tries spin in the main method, and in the others if the gap is narrow. A gap is between the last filled and the first empty level there, a defect's included. The smooth cutoff is centred at 570 eV, or 510 eV in HSE06. The cell's size and c/a are free, and it keeps its hexagonal shape. The cations are in one fixed quasi-random arrangement. Coordinations are Hoppe's effective ones, with their weighted bond lengths. The dopants' and vacancies' sites aren't searched again in the reversed state, so it can differ in energy. Uniform reversal is a climbing elastic band on which the columns of atoms along c are held in step. The atoms are otherwise free. A barrier is its top over the starting state. That top wasn't tested for a second unstable direction, so a lower way may lie beside it. The polarisation is half the charge that a reversal moves along c, by Berry phases. Those phases, and the images' and the reversed state's energies, are at (¼, ¼, ¼). The steepest slope is the field along c at which the band's own path would run downhill throughout. Nothing is relaxed in a field, so it only estimates the intrinsic coercive field. Real films switch by nuclei and moving walls, at lower fields. The free path holds no atoms, and its barrier depends on the cell's size. It was searched with PET-MAD, on which its way between the saddles rests. The other methods have only the saddle that is highest in the main one.", "known_errors": ["The checks against measurements give mean differences, for r²SCAN+rVV10 unless another method is named. Our marks were set beforehand. A value's is in brackets, and changes between compositions or stresses have to be within 50% of their size, with 80% going the right way.", "The polarisation, against the remanent one of AlScN, AlBN, AlYN, AlGdN, GaScN and ZnMgO films: 7% off on 15 values (mark 10%); the changes are 37% off; 6 of 6 go the right way. This met our marks.", "The steepest slope of a uniform reversal's energy against its polarisation, in stress-free cells, against alloy films' coercive fields: 4.0 times as large on 9 values (mark 50%). This missed our marks. In clamped AlScN it's 6 times. Films switch by nuclei and moving walls.", "That slope's relative changes, against those of coercive fields: the changes are 39% off; 12 of 14 go the right way. This met our marks.", "Barriers have no measured values. Other dopants weren't checked, nor the effects of vacancies.", "VASP's r²SCAN+rVV10 differs by 1% on 6 barriers (of 228 meV per formula unit on average).", "In undoped crystals, on 24 barriers (of 409 meV per formula unit on average), the differences from the RPA are 3% for r²SCAN+rVV10, 4% for r²SCAN, 8% for PBEsol, 4% for LDA and 2% for HSE06.", "The free path is searched twice, the second time harder, and the lower sound one is kept. ", "Our DFT code warns that the Berry phases' mesh is coarse, but 2×2×4 k-points changed 7 polarisations by 0.2% at most.", "Another quasi-random arrangement of the dopants changed 12 uniform barriers by 4% on average, and 19 meV per formula unit at most."], "starting_state": {"r²SCAN+rVV10": {"a_A": 3.075, "c_A": 4.941, "c_over_a": 1.607, "mean_u": 0.3827, "least_and_most_buckling_of_a_column_A": [0.33, 0.74], "volume_per_cation_site_A3": 20.23, "by_element": {"Al": {"coordination": 3.9, "bond_A": 1.882, "bader_charge_e": 2.5}, "Si": {"coordination": 3.8, "bond_A": 1.752, "bader_charge_e": 3.16}, "N": {"coordination": 3.6, "bond_A": 1.848, "bader_charge_e": -2.47}}}, "gap_eV": {"r²SCAN+rVV10": 3.83, "HSE06": 4.62}}, "uniform_reversal": {"by the layered hexagonal structure": {"motion": "Each buckled layer flattens, and buckles the other way.", "barrier_meV_per_formula_unit": {"r²SCAN+rVV10": 230.9, "r²SCAN": 241.6, "PBEsol": 192.9, "LDA": 188.4, "HSE06": 228.7}, "polarisation_uC_per_cm2": {"r²SCAN+rVV10": 138.9, "r²SCAN": 138.7, "PBEsol": 137.7, "LDA": 139.8}, "steepest_slope_as_a_field_there_and_back_MV_per_cm": {"r²SCAN+rVV10": [31.1, 32.0], "r²SCAN": [32.3, 33.5], "PBEsol": [26.6, 27.2], "LDA": [26.7, 27.2]}, "reversed_state's_energy_meV_per_formula_unit": {"r²SCAN+rVV10": 12.7, "r²SCAN": 12.7, "PBEsol": 12.0, "LDA": 12.1}, "r²SCAN+rVV10": {"anions'_mean_travel_against_the_cations_A": 1.173, "effective_charge_of_an_anion_over_that_travel_e": -2.99, "images": {"charge_switched_uC_per_cm2": [0.0, 6.3, 17.0, 33.6, 58.5, 93.8, 136.8, 181.4, 216.5, 242.4, 259.9, 271.0, 277.9], "energy_meV_per_formula_unit": [0.0, 12.7, 53.4, 114.1, 174.7, 215.5, 231.1, 218.2, 187.9, 134.6, 72.4, 28.0, 12.7], "largest_force_left_eV_per_A": 0.07}}, "top": {"r²SCAN+rVV10": {"a_A": 3.237, "c_A": 4.16, "c_over_a": 1.285, "mean_u": 0.4993, "least_and_most_buckling_of_a_column_A": [-0.01, 0.01], "volume_per_cation_site_A3": 18.87, "by_element": {"Al": {"coordination": 4.5, "bond_A": 1.926, "bader_charge_e": 2.53}, "Si": {"coordination": 4.0, "bond_A": 1.791, "bader_charge_e": 3.16}, "N": {"coordination": 4.1, "bond_A": 1.892, "bader_charge_e": -2.49}}}, "gap_eV": {"r²SCAN+rVV10": 3.54, "HSE06": 4.27}}}}, "lowest_free_path_found": {"search": "PET-MAD relaxed 10 paths, towards 1 reversed state. The one that was kept, by its r²SCAN+rVV10 top, began as the route by the layered hexagonal structure, taken by single columns. It has 21 high summits in PET-MAD, of which r²SCAN+rVV10 refined 1.", "barrier_meV_per_formula_unit": {"r²SCAN+rVV10": 77.2, "r²SCAN": 74.9, "PBEsol": 74.8, "LDA": 76.8, "HSE06": 75.7}, "r²SCAN+rVV10": {"barrier_eV_per_cell": 3.71, "barrier_over_the_lowest_uniform_one": 0.33, "columns_at_the_top": {"under a fifth of the way": 11, "on their way": 2, "over four fifths of the way": 11}}, "top": {"r²SCAN+rVV10": {"a_A": 3.083, "c_A": 4.983, "c_over_a": 1.617, "mean_u": 0.495, "least_and_most_buckling_of_a_column_A": [-0.75, 0.75], "volume_per_cation_site_A3": 20.5, "by_element": {"Al": {"coordination": 3.9, "bond_A": 1.879, "bader_charge_e": 2.5}, "Si": {"coordination": 3.8, "bond_A": 1.746, "bader_charge_e": 3.15}, "N": {"coordination": 3.6, "bond_A": 1.843, "bader_charge_e": -2.47}}}, "gap_eV": {"r²SCAN+rVV10": 3.62, "HSE06": 4.42}}}, "changes": {"from": "AlN, stress-free", "the barrier to uniform reversal by the layered hexagonal structure, in meV per formula unit": {"r²SCAN+rVV10": 4.7, "r²SCAN": 6.8, "PBEsol": -1.6, "LDA": -5.7, "HSE06": 5.1, "methods_agree_on_the_sign": "no"}, "the barrier on the lowest free path found, in meV per formula unit": {"r²SCAN+rVV10": -17.8, "r²SCAN": -16.5, "PBEsol": -17.7, "LDA": -19.2, "HSE06": -16.3, "methods_agree_on_the_sign": "yes"}, "the polarisation that reverses by the layered hexagonal structure, in μC/cm²": {"r²SCAN+rVV10": 3.9, "r²SCAN": 4.0, "PBEsol": 3.9, "LDA": 3.8, "methods_agree_on_the_sign": "yes"}}, "r²SCAN+rVV10_structure_at_the_top_by_the_layered_hexagonal_structure": {"cell_A": [[9.71, 0.0, 0.0], [0.0, 11.212, 0.0], [0.0, 0.0, 8.32]], "fractional_positions": {"Al": "0.0024 0.9972 0.9697; 0.1666 0.2476 0.9699; 0.9997 0.1637 0.2192; 0.1615 0.4189 0.2149; 0.0072 0.9940 0.4691; 0.1678 0.2497 0.4699; 0.0008 0.1621 0.7194; 0.1652 0.4186 0.7248; 0.9909 0.5002 0.9636; 0.0034 0.6692 0.1991; 0.1700 0.9071 0.2000; 0.0018 0.5078 0.4747; 0.1745 0.7457 0.4686; 0.0066 0.6724 0.7394; 0.1777 0.9117 0.7393; 0.5030 0.2520 0.9733; 0.3339 0.1713 0.2212; 0.5083 0.4250 0.2417; 0.4975 0.2490 0.4673; 0.3344 0.1633 0.7195; 0.3379 0.4937 0.9729; 0.5073 0.7558 0.9868; 0.4908 0.7532 0.4544; 0.4956 0.9189 0.7187; 0.8328 0.2522 0.9643; 0.6685 0.1716 0.2244; 0.6568 0.9949 0.4436; 0.8362 0.2467 0.4734; 0.6662 0.1633 0.7139; 0.8247 0.4201 0.6932; 0.6673 0.5022 0.9705; 0.8251 0.7470 0.9643; 0.8323 0.9142 0.2222; 0.8357 0.7508 0.4734; 0.6588 0.6618 0.6925; 0.8277 0.9172 0.7153", "Si": "0.3414 0.0007 0.9997; 0.3364 0.9950 0.4405; 0.5032 0.4218 0.7032; 0.3304 0.6656 0.1868; 0.3299 0.5047 0.4688; 0.3326 0.6721 0.7552; 0.6619 0.9998 0.9922; 0.8325 0.4203 0.2432; 0.6655 0.6610 0.2440", "N": "0.0020 0.9932 0.2154; 0.1663 0.2533 0.2211; 0.0033 0.1620 0.4676; 0.1753 0.4236 0.4708; 0.0031 0.9929 0.7224; 0.1690 0.2507 0.7178; 0.9987 0.1661 0.9703; 0.1666 0.4164 0.9683; 0.9918 0.4972 0.2201; 0.1809 0.7414 0.2321; 0.0024 0.6717 0.4669; 0.1808 0.9181 0.4661; 0.9982 0.5011 0.7173; 0.1811 0.7445 0.7084; 0.9882 0.6640 0.9706; 0.1832 0.9322 0.9729; 0.3263 0.0070 0.2188; 0.5013 0.2572 0.2237; 0.3340 0.1560 0.4662; 0.4744 0.4157 0.4775; 0.3338 0.0031 0.7202; 0.4990 0.2610 0.7164; 0.3389 0.1614 0.9734; 0.5005 0.4144 0.9662; 0.3309 0.5064 0.2210; 0.4955 0.7244 0.2183; 0.3364 0.6547 0.4713; 0.4876 0.9195 0.4779; 0.3401 0.5065 0.7200; 0.4879 0.7465 0.7213; 0.3456 0.6590 0.9703; 0.5003 0.9262 0.9620; 0.6767 0.0085 0.2105; 0.8337 0.2603 0.2199; 0.6646 0.1657 0.4681; 0.8474 0.4109 0.4618; 0.6637 0.9999 0.7244; 0.8330 0.2492 0.7163; 0.6652 0.1600 0.9687; 0.8302 0.4144 0.9737; 0.6775 0.5031 0.2117; 0.8228 0.7449 0.2199; 0.6625 0.6818 0.4605; 0.8328 0.9193 0.4666; 0.6560 0.4965 0.7264; 0.8292 0.7487 0.7168; 0.6631 0.6673 0.9750; 0.8213 0.9196 0.9696"}}, "run_times": ["one route's r²SCAN+rVV10 relaxations and elastic bands in our DFT code, with starts and steps from PET-MAD (93 atoms): 413 s on 8 vCPUs (AMD EPYC).", "a search for paths with PET-MAD, and its r²SCAN+rVV10 saddles in our DFT code, 2 runs (93 atoms): 2,739 to 4,166 s each on 16 vCPUs (Intel Xeon).", "r²SCAN+rVV10 single points in our DFT code, with a search for lower electronic states and Bader charges (93 atoms): 1,057 s on 8 vCPUs (Intel Xeon).", "the phases, bands and saddle relaxed again in r²SCAN, in our DFT code, with steps from PET-MAD (93 atoms): 259 s on 8 vCPUs (AMD EPYC).", "r²SCAN single points in our DFT code, with a search for lower electronic states (93 atoms): 302 s on 8 vCPUs (Intel Xeon).", "the phases, bands and saddle relaxed again in PBEsol, in our DFT code, with steps from PET-MAD (93 atoms): 623 s on 8 vCPUs (Intel Xeon).", "PBEsol single points in our DFT code, with a search for lower electronic states (93 atoms): 76 s on 8 vCPUs (Intel Xeon).", "the phases, bands and saddle relaxed again in LDA, in our DFT code, with steps from PET-MAD (93 atoms): 213 s on 8 vCPUs (AMD EPYC).", "LDA single points in our DFT code, with a search for lower electronic states (93 atoms): 55 s on 8 vCPUs (Intel Xeon).", "HSE06 single points in our DFT code, with a search for lower electronic states (93 atoms): 30 s on one H100.", "r²SCAN+rVV10 single points in our DFT code, with a search for lower electronic states and Berry phases (93 atoms): 116 s on 16 vCPUs (AMD EPYC).", "r²SCAN single points in our DFT code, with a search for lower electronic states and Berry phases (93 atoms): 234 s on 8 vCPUs (Intel Xeon).", "PBEsol single points in our DFT code, with a search for lower electronic states and Berry phases (93 atoms): 183 s on 8 vCPUs (Intel Xeon).", "LDA single points in our DFT code, with a search for lower electronic states and Berry phases (93 atoms): 53 s on 8 vCPUs (AMD EPYC)."]}